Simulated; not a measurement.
{"material": "KTaO₃/K₀.₅Na₀.₅TaO₃ on PbTiO₃(001)", "family": "junctions of perovskite oxides", "design": {"substrate": "PbTiO3", "face": "001", "first": "KTaO3", "second": "K0.5Na0.5TaO3"}, "junction": "KTaO₃/K₀.₅Na₀.₅TaO₃ on PbTiO₃(001)", "structure": "perovskite", "substrate": "PbTiO₃", "face": "(001)", "method": {"program": "dft", "version": "0.2.0 for most permittivities and relaxations of superlattices", "settings": "PAW at 520 eV. Each layer is relaxed in r²SCAN as a strained bulk crystal. Its band edges are those of a dielectric-dependent hybrid, which is PBE0 with its share of exact exchange set once to the inverse of the layer's electronic permittivity in r²SCAN. r²SCAN adds the shifts from a finer k-mesh and from spin–orbit coupling. The potentials at the atoms of an r²SCAN superlattice line up the two layers, whose middles are held while the interfaces relax, and the barriers are the mean of its two interfaces'."}, "check_against_measurements": {"summary": "The barrier for holes was compared with five measured junctions (Schafranek et al., 2011; Treske et al., 2015; Baniecki et al., 2017; Kim et al., 2019; Hoffmann et al., 2026), which are too few for a verdict. Two of the five are photoemission values that their authors think 0.3 and 0.4 eV too small, and two more junctions were left out since laboratories disagree. Its mean error was 0.58 eV in a value, more than the measured values' mean size of 0.34 eV, and 0.43 eV in a change between two junctions, which beats predicting no change (0.73 eV) only through one of the five. Two barriers calculated as 1.1 eV were measured as 0.16 and 0.30 eV, and one calculated as −0.54 eV as 0.15 eV. HSE06, which hadn't been chosen beforehand, did better on the same five, with 0.37 eV in a value and 0.16 eV in a change. The barrier for electrons did worse than predicting no change, with a mean error of 1.2 eV on six junctions, whose values were derived from valence offsets and gaps, or from tunnelling fits that their authors call underestimates (Kim et al., 2017 and 2019; Cho et al., 2021). Alloys and the gaps are unchecked.", "properties": {"barrier for holes": {"bar": "missed, with too few cases, an error in a change of 0.43 eV, against a bar of 0.35 and 0.73 for predicting no change, and an error in a value of 0.58 eV, against a bar of 0.17", "least_change_taken_as_resolved": "0.75 eV"}}, "failed": {"barrier for electrons": "an error in a change of 0.83 eV, against a bar of 0.13 and 0.27 for predicting no change"}}, "warnings": "An alloy is one small ordered cell, the interfaces are undoped, and the atoms don't vibrate. Whether a layer could be grown, or would relax its strain, separate or take another structure, is untested. Each bulk layer keeps a centre of inversion, so a ferroelectric is calculated unpolarised. The superlattice's free planes can polarise. In five junctions with a titanate, barring their moves in the plane changed the r²SCAN line-up by up to 0.05 eV. Relaxed in the DFT code's r²SCAN, eleven alloys' lattice constants lay from 0.1% below to 0.8% above the interpolated ones, so an alloy's strains can be out by that much. Two B cations in equal amounts are in rock-salt order, whose gap may be far from a random alloy's. The layers share an AO plane at one interface and a BO₂ plane at the other, and the barriers are the mean of the two. Those planes leave no charge even where the cations' valences differ, so any electron gas is left out.", "definitions": "The barrier for electrons is the second layer's conduction edge less the first's, and that for holes is the first's valence edge less the second's. Of the four methods, the last is the result, and the only one that the check against measurements speaks of. The substrate only sets the lattice in the plane. Strain is positive under tension, against a lattice that in an alloy is interpolated linearly between calculated ones.", "barriers_from_the_first_layer_into_the_second_eV": {"r²SCAN": {"electrons": 0.113, "holes": -0.036}, "HSE06": {"electrons": 0.123, "holes": -0.046}, "dielectric-dependent hybrid": {"electrons": 0.136, "holes": -0.014}, "that hybrid with spin–orbit coupling": {"electrons": 0.14, "holes": -0.011}}, "calculated_alignment": "between straddling and staggered, as one barrier is under 0.1 eV", "layers": [{"material": "KTaO₃", "is_an_ordered_model_of_an_alloy": false, "strains_along_the_cell_vectors_in_the_plane_percent": [-1.4, -1.4], "principal_strains_in_the_plane_percent": [-1.4, -1.4], "strain_along_the_growth_percent": 0.52, "mean_bonds_A": {"Ta–O": 1.98}, "mean_B_O_B_angles_degrees": {"in the plane": 179.9, "across the plane": 180.0}, "electronic_permittivity_r2scan": 4.87, "share_of_exact_exchange": 0.205, "orbitals_of_the_edges_r2scan": {"valence": {"O 2p": 1.0}, "conduction": {"Ta 5d": 1.0}}, "gap_eV": {"r²SCAN": 2.664, "HSE06": 3.621, "dielectric-dependent hybrid": 3.972, "that hybrid with spin–orbit coupling": 3.826}, "structure_before_relaxing_A": {"symbols": ["O", "O", "O", "O", "O", "O", "O", "O", "O", "O", "O", "O", "Ta", "Ta", "Ta", "Ta", "K", "K", "K", "K"], "cell": [[5.564, 0.0, 0.0], [0.0, 5.564, 0.0], [0.0, 0.0, 8.04779]], "positions": [[1.2519, 1.5301, -0.201205], [4.0339, 1.2519, 0.201205], [1.5301, 4.3121, -0.201205], [4.3121, 4.0339, 0.201205], [0.278186, 0.0, 2.011948], [2.503814, 2.782, 2.011948], [1.2519, 1.5301, 4.2251], [4.0339, 1.2519, 3.82269], [1.5301, 4.3121, 4.2251], [4.3121, 4.0339, 3.82269], [-0.278186, 0.0, 6.035843], [3.060186, 2.782, 6.035843], [0.0, 0.0, 0.0], [2.782, 2.782, 0.0], [0.0, 0.0, 4.023895], [2.782, 2.782, 4.023895], [2.782, 0.0, 2.011948], [0.0, 2.782, 2.011948], [2.782, 0.0, 6.035843], [0.0, 2.782, 6.035843]]}, "structure_after_relaxing_A": {"symbols": ["O", "O", "O", "O", "O", "O", "O", "O", "O", "O", "O", "O", "Ta", "Ta", "Ta", "Ta", "K", "K", "K", "K"], "cell": [[5.564, 0.0, 0.0], [0.0, 5.564, 0.0], [0.0, 0.0, 8.021435]], "positions": [[1.389737, 1.392251, 8.020857], [4.171737, 1.389749, 0.000578], [1.392263, 4.174251, 8.020857], [4.174263, 4.171749, 0.000578], [0.000682, 0.000157, 2.005359], [2.781318, 2.782157, 2.005359], [1.389737, 1.392251, 4.011295], [4.171737, 1.389749, 4.01014], [1.392263, 4.174251, 4.011295], [4.174263, 4.171749, 4.01014], [5.563318, -0.000157, 6.016076], [2.782682, 2.781843, 6.016076], [0.0, 0.0, 0.0], [2.782, 2.782, 0.0], [0.0, 0.0, 4.010718], [2.782, 2.782, 4.010718], [2.781973, 1.8e-05, 2.005359], [2.7e-05, 2.782018, 2.005359], [2.782027, -1.8e-05, 6.016076], [-2.7e-05, 2.781982, 6.016076]]}}, {"material": "K₀.₅Na₀.₅TaO₃", "is_an_ordered_model_of_an_alloy": true, "strains_along_the_cell_vectors_in_the_plane_percent": [-0.05, -0.05], "principal_strains_in_the_plane_percent": [-0.05, -0.05], "strain_along_the_growth_percent": 1.02, "mean_bonds_A": {"Ta–O": 1.975}, "mean_B_O_B_angles_degrees": {"in the plane": 176.0, "across the plane": 176.6}, "electronic_permittivity_r2scan": 4.77, "share_of_exact_exchange": 0.21, "orbitals_of_the_edges_r2scan": {"valence": {"O 2p": 0.999}, "conduction": {"Ta 5d": 0.998}}, "gap_eV": {"r²SCAN": 2.741, "HSE06": 3.699, "dielectric-dependent hybrid": 4.094, "that hybrid with spin–orbit coupling": 3.955}, "structure_before_relaxing_A": {"symbols": ["O", "O", "O", "O", "O", "O", "O", "O", "O", "O", "O", "O", "Ta", "Ta", "Ta", "Ta", "K", "Na", "K", "Na"], "cell": [[5.564, 0.0, 0.0], [0.0, 5.564, 0.0], [0.0, 0.0, 7.875547]], "positions": [[1.2519, 1.5301, -0.196887], [4.0339, 1.2519, 0.196887], [1.5301, 4.3121, -0.196887], [4.3121, 4.0339, 0.196887], [0.278203, 0.0, 1.968887], [2.503797, 2.782, 1.968887], [1.2519, 1.5301, 4.13466], [4.0339, 1.2519, 3.740887], [1.5301, 4.3121, 4.13466], [4.3121, 4.0339, 3.740887], [-0.278203, 0.0, 5.90666], [3.060203, 2.782, 5.90666], [0.0, 0.0, 0.0], [2.782, 2.782, 0.0], [0.0, 0.0, 3.937773], [2.782, 2.782, 3.937773], [2.782, 0.0, 1.968887], [0.0, 2.782, 1.968887], [2.782, 0.0, 5.90666], [0.0, 2.782, 5.90666]]}, "structure_after_relaxing_A": {"symbols": ["O", "O", "O", "O", "O", "O", "O", "O", "O", "O", "O", "O", "Ta", "Ta", "Ta", "Ta", "K", "Na", "K", "Na"], "cell": [[5.564, 0.0, 0.0], [0.0, 5.564, 0.0], [0.0, 0.0, 7.953115]], "positions": [[1.337535, 1.444467, 7.894413], [4.143734, 1.361747, 0.002391], [1.420266, 4.202253, 7.950724], [4.226465, 4.119533, 0.058703], [0.034912, 0.046565, 1.988279], [2.731397, 2.749772, 1.988279], [1.337535, 1.444467, 4.03526], [4.143734, 1.361747, 3.974166], [1.420266, 4.202253, 3.978949], [4.226465, 4.119533, 3.917855], [5.529088, -0.046565, 5.964837], [2.832603, 2.814228, 5.964837], [0.0, -0.0, 0.0], [2.782, 2.782, 0.0], [0.0, -0.0, 3.976558], [2.782, 2.782, 3.976558], [2.785538, -0.003907, 1.988279], [0.006404, 2.775619, 1.988279], [2.778462, 0.003907, 5.964837], [-0.006404, 2.788381, 5.964837]]}}], "superlattice": {"thicknesses_A": {"K₀.₅Na₀.₅TaO₃": 21.9, "KTaO₃": 26.1}, "atoms_held": [1, 3, 6, 8, 11, 14, 17, 20, 23, 26, 29, 31, 34, 36, 39, 42, 45, 48, 51, 53, 56, 59, 63, 66, 70, 73, 76, 79, 82, 85, 89, 92, 95, 98, 102, 105, 108, 111, 115, 118], "structure_before_relaxing_A": {"symbols": ["O", "O", "O", "O", "O", "O", "O", "O", "O", "O", "O", "O", "O", "O", "O", "O", "O", "O", "O", "O", "O", "O", "O", "O", "O", "O", "O", "O", "O", "O", "O", "O", "O", "Ta", "Ta", "Ta", "Ta", "Ta", "Ta", "Ta", "Ta", "Ta", "Ta", "Ta", "K", "K", "K", "Na", "Na", "Na", "K", "K", "Na", "Na", "Na", "O", "O", "O", "O", "O", "O", "O", "O", "O", "O", "O", "O", "O", "O", "O", "O", "O", "O", "O", "O", "O", "O", "O", "O", "O", "O", "O", "O", "O", "O", "O", "O", "O", "O", "O", "O", "O", "O", "O", "Ta", "Ta", "Ta", "Ta", "Ta", "Ta", "Ta", "Ta", "Ta", "Ta", "Ta", "Ta", "Ta", "K", "K", "K", "K", "K", "K", "K", "K", "K", "K", "K", "K", "K"], "cell": [[5.564, 0.0, 0.0], [0.0, 5.564, 0.0], [0.0, 0.0, 47.94073]], "positions": [[1.337535, 1.444467, 47.882028], [1.337535, 1.444467, 7.894413], [1.337535, 1.444467, 15.847528], [4.143734, 1.361747, 7.955506], [4.143734, 1.361747, 15.908621], [1.420266, 4.202253, 47.938339], [1.420266, 4.202253, 7.950724], [1.420266, 4.202253, 15.903839], [4.226465, 4.119533, 8.011818], [4.226465, 4.119533, 15.964933], [0.034912, 0.046565, 1.988279], [0.034912, 0.046565, 9.941394], [0.034912, 0.046565, 17.894509], [2.731397, 2.749772, 1.988279], [2.731397, 2.749772, 9.941394], [2.731397, 2.749772, 17.894509], [1.337535, 1.444467, 4.03526], [1.337535, 1.444467, 11.988375], [1.337535, 1.444467, 19.94149], [4.143734, 1.361747, 3.974166], [4.143734, 1.361747, 11.927281], [4.143734, 1.361747, 19.880396], [1.420266, 4.202253, 3.978949], [1.420266, 4.202253, 11.932064], [1.420266, 4.202253, 19.885179], [4.226465, 4.119533, 3.917855], [4.226465, 4.119533, 11.87097], [4.226465, 4.119533, 19.824085], [5.529088, 5.517435, 5.964837], [5.529088, 5.517435, 13.917952], [2.832603, 2.814228, 5.964837], [2.832603, 2.814228, 13.917952], [2.832603, 2.814228, 21.871067], [0.0, 0.0, -0.0], [0.0, 0.0, 7.953115], [0.0, 0.0, 15.90623], [2.782, 2.782, 7.953115], [2.782, 2.782, 15.90623], [0.0, 0.0, 3.976558], [0.0, 0.0, 11.929673], [0.0, 0.0, 19.882788], [2.782, 2.782, 3.976558], [2.782, 2.782, 11.929673], [2.782, 2.782, 19.882788], [2.785538, 5.560093, 1.988279], [2.785538, 5.560093, 9.941394], [2.785538, 5.560093, 17.894509], [0.006404, 2.775619, 1.988279], [0.006404, 2.775619, 9.941394], [0.006404, 2.775619, 17.894509], [2.778462, 0.003907, 5.964837], [2.778462, 0.003907, 13.917952], [5.557596, 2.788381, 5.964837], [5.557596, 2.788381, 13.917952], [5.557596, 2.788381, 21.871067], [1.389737, 1.392251, 23.875847], [1.389737, 1.392251, 31.897282], [1.389737, 1.392251, 39.918717], [4.171737, 1.389749, 23.877003], [4.171737, 1.389749, 31.898438], [4.171737, 1.389749, 39.919873], [4.171737, 1.389749, 0.000578], [1.392263, 4.174251, 23.875847], [1.392263, 4.174251, 31.897282], [1.392263, 4.174251, 39.918717], [4.174263, 4.171749, 23.877003], [4.174263, 4.171749, 31.898438], [4.174263, 4.171749, 39.919873], [4.174263, 4.171749, 0.000578], [0.000682, 0.000157, 25.881784], [0.000682, 0.000157, 33.903219], [0.000682, 0.000157, 41.924654], [2.781318, 2.782157, 25.881784], [2.781318, 2.782157, 33.903219], [2.781318, 2.782157, 41.924654], [1.389737, 1.392251, 27.88772], [1.389737, 1.392251, 35.909155], [1.389737, 1.392251, 43.93059], [4.171737, 1.389749, 27.886565], [4.171737, 1.389749, 35.908], [4.171737, 1.389749, 43.929435], [1.392263, 4.174251, 27.88772], [1.392263, 4.174251, 35.909155], [1.392263, 4.174251, 43.93059], [4.174263, 4.171749, 27.886565], [4.174263, 4.171749, 35.908], [4.174263, 4.171749, 43.929435], [5.563318, 5.563843, 21.871066], [5.563318, 5.563843, 29.892501], [5.563318, 5.563843, 37.913936], [5.563318, 5.563843, 45.935371], [2.782682, 2.781843, 29.892501], [2.782682, 2.781843, 37.913936], [2.782682, 2.781843, 45.935371], [0.0, 0.0, 23.876425], [0.0, 0.0, 31.89786], [0.0, 0.0, 39.919295], [2.782, 2.782, 23.876425], [2.782, 2.782, 31.89786], [2.782, 2.782, 39.919295], [2.782, 2.782, -0.0], [0.0, 0.0, 27.887143], [0.0, 0.0, 35.908578], [0.0, 0.0, 43.930013], [2.782, 2.782, 27.887143], [2.782, 2.782, 35.908578], [2.782, 2.782, 43.930013], [2.781973, 1.8e-05, 25.881784], [2.781973, 1.8e-05, 33.903219], [2.781973, 1.8e-05, 41.924654], [2.7e-05, 2.782018, 25.881784], [2.7e-05, 2.782018, 33.903219], [2.7e-05, 2.782018, 41.924654], [2.782027, 5.563982, 21.871066], [2.782027, 5.563982, 29.892501], [2.782027, 5.563982, 37.913936], [2.782027, 5.563982, 45.935371], [5.563973, 2.781982, 29.892501], [5.563973, 2.781982, 37.913936], [5.563973, 2.781982, 45.935371]]}, "structure_after_relaxing_A": {"symbols": ["O", "O", "O", "O", "O", "O", "O", "O", "O", "O", "O", "O", "O", "O", "O", "O", "O", "O", "O", "O", "O", "O", "O", "O", "O", "O", "O", "O", "O", "O", "O", "O", "O", "Ta", "Ta", "Ta", "Ta", "Ta", "Ta", "Ta", "Ta", "Ta", "Ta", "Ta", "K", "K", "K", "Na", "Na", "Na", "K", "K", "Na", "Na", "Na", "O", "O", "O", "O", "O", "O", "O", "O", "O", "O", "O", "O", "O", "O", "O", "O", "O", "O", "O", "O", "O", "O", "O", "O", "O", "O", "O", "O", "O", "O", "O", "O", "O", "O", "O", "O", "O", "O", "O", "Ta", "Ta", "Ta", "Ta", "Ta", "Ta", "Ta", "Ta", "Ta", "Ta", "Ta", "Ta", "Ta", "K", "K", "K", "K", "K", "K", "K", "K", "K", "K", "K", "K", "K"], "cell": [[5.564, 0.0, 0.0], [0.0, 5.564, 0.0], [0.0, 0.0, 47.94073]], "positions": [[1.391629, 1.391387, 47.936539], [1.337535, 1.444467, 7.894413], [1.33136, 1.450538, 15.858392], [4.143734, 1.361747, 7.955506], [4.137562, 1.354289, 15.909383], [1.38308, 4.163411, 47.95205], [1.420266, 4.202253, 7.950724], [1.427807, 4.208526, 15.905873], [4.226465, 4.119533, 8.011818], [4.233794, 4.112096, 15.957511], [0.016865, 0.020976, 1.988382], [0.034912, 0.046565, 9.941394], [0.022602, 0.031773, 17.898192], [2.760189, 2.766883, 1.988384], [2.731397, 2.749772, 9.941394], [2.747937, 2.759781, 17.898155], [1.3252, 1.457052, 4.015241], [1.337535, 1.444467, 11.988375], [1.335006, 1.445107, 19.918887], [4.132418, 1.346771, 3.975285], [4.143734, 1.361747, 11.927281], [4.142158, 1.361591, 19.888329], [1.43556, 4.213909, 3.978011], [1.420266, 4.202253, 11.932064], [1.419263, 4.202709, 19.889156], [4.242607, 4.10364, 3.938039], [4.226465, 4.119533, 11.87097], [4.225427, 4.118685, 19.857703], [5.535725, 5.523928, 5.964753], [5.529088, 5.517435, 13.917952], [2.825221, 2.80821, 5.964773], [2.832603, 2.814228, 13.917952], [2.798371, 2.792912, 21.878263], [0.003452, -0.002301, 0.000677], [0.0, 0.0, 7.953115], [-0.000518, -0.001678, 15.908366], [2.782, 2.782, 7.953115], [2.783502, 2.782206, 15.908344], [0.000747, -0.00311, 3.976416], [0.0, 0.0, 11.929673], [-0.000982, -0.00018, 19.889368], [2.785178, 2.781321, 3.976462], [2.782, 2.782, 11.929673], [2.778758, 2.780175, 19.889369], [2.785617, 5.560597, 1.987601], [2.785538, 5.560093, 9.941394], [2.784154, 5.56032, 17.899068], [0.005688, 2.775034, 2.003595], [0.006404, 2.775619, 9.941394], [0.00323, 2.775434, 17.896854], [2.779104, 0.002992, 5.965866], [2.778462, 0.003907, 13.917952], [5.559524, 2.78603, 5.965039], [5.557596, 2.788381, 13.917952], [5.558924, 2.782405, 21.863737], [1.385614, 1.394304, 23.845698], [1.389737, 1.392251, 31.897282], [1.391228, 1.390754, 39.918163], [4.180651, 1.398212, 23.857077], [4.171737, 1.389749, 31.898438], [4.173235, 1.390837, 39.919254], [4.184698, 1.401032, 0.012724], [1.382304, 4.163884, 23.85727], [1.392263, 4.174251, 31.897282], [1.391156, 4.172754, 39.918721], [4.17417, 4.169763, 23.86972], [4.174263, 4.171749, 31.898438], [4.173158, 4.17283, 39.919819], [4.17715, 4.169864, 0.026613], [0.003368, 0.002331, 25.876353], [0.000682, 0.000157, 33.903219], [0.001502, 0.00057, 41.924309], [2.7784, 2.777312, 25.876309], [2.781318, 2.782157, 33.903219], [2.781283, 2.780805, 41.924306], [1.390888, 1.390392, 27.885431], [1.389737, 1.392251, 35.909155], [1.391576, 1.390612, 43.933483], [4.172687, 1.390172, 27.882672], [4.171737, 1.389749, 35.908], [4.173273, 1.390113, 43.930008], [1.391119, 4.172584, 27.882892], [1.392263, 4.174251, 35.909155], [1.392096, 4.172934, 43.930397], [4.172808, 4.17246, 27.880213], [4.174263, 4.171749, 35.908], [4.173877, 4.172318, 43.926742], [5.551109, 5.545854, 21.878269], [5.563099, 5.563198, 29.890325], [5.563318, 5.563843, 37.913936], [5.55981, 5.559558, 45.934792], [2.782946, 2.782308, 29.890318], [2.782682, 2.781843, 37.913936], [2.787367, 2.78616, 45.934765], [-0.002217, -0.002432, 23.868837], [0.0, 0.0, 31.89786], [0.00022, -0.000136, 39.919364], [2.781248, 2.781181, 23.868853], [2.782, 2.782, 31.89786], [2.782151, 2.781735, 39.919367], [2.78341, 2.777925, 0.000644], [5e-05, -0.000424, 27.883701], [0.0, 0.0, 35.908578], [0.000421, -0.000771, 43.929877], [2.781648, 2.781122, 27.883728], [2.782, 2.782, 35.908578], [2.782968, 2.78174, 43.929877], [2.781177, -0.001081, 25.873442], [2.781973, 1.8e-05, 33.903219], [2.782413, -0.000373, 41.924672], [-0.000655, 2.780859, 25.871408], [2.7e-05, 2.782018, 33.903219], [0.00047, 2.781602, 41.92481], [2.779554, 5.56382, 21.878203], [2.781958, 5.563664, 29.890176], [2.782027, 5.563982, 37.913936], [2.783438, 5.562668, 45.937854], [5.563931, 2.78175, 29.890013], [5.563973, 2.781982, 37.913936], [5.565376, 2.780792, 45.940027]]}}, "run_times": ["r²SCAN relaxation of a strained layer in the DFT code, 4 runs (20 atoms): 29 to 44 s each on 16 vCPUs (AMD EPYC, Intel Xeon).", "r²SCAN bands and permittivity of a strained layer in the DFT code, 2 runs (20 atoms): 69 to 143 s each on 16 vCPUs (AMD EPYC, Intel Xeon).", "r²SCAN, HSE06, dielectric-dependent hybrid and spin–orbit levels of a strained layer in the DFT code, 2 runs (20 atoms): 195 to 275 s each on 16 vCPUs (Intel Xeon).", "r²SCAN relaxation of the superlattice (120 atoms): 176 s on 16 vCPUs (AMD EPYC)."]}